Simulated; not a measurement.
{"formula": "Co(N2H5)2(SO4)2", "space_group": "P-1", "property": "altermagnetism and spin splitting", "method": {"name": "r²SCAN+U+rVV10 (U = 2.3 eV on Co)", "program": "dft", "known_error": "Its classing of a given order agreed with a second analysis for all 137 antiferromagnets in our tests, so it is as sure as the calculated order and structure."}, "notes": ["In the calculated order, spins are opposed in all of the Co–Co pairs at 5.32 Å and in none at 5.73 Å. The real crystal's pattern can be another.", "The remaining notes are on the crystal's structure and ground state.", "In our tests on oxides, the gap in r²SCAN with a U missed measured ones by 0.5 eV on average, and was about as often too wide as too narrow.", "r²SCAN+U+rVV10 can choose the wrong magnetic order, or give one to a crystal that really has none."], "structure": {"cell": {"a": 5.322, "b": 5.729, "c": 7.25, "alpha": 92.91, "beta": 105.5, "gamma": 98.5}, "sites": [["Co", "1a", 0, 0, 0], ["N", "2i", 0.063, 0.8269, 0.2558], ["N", "2i", 0.2599, 0.6747, 0.2834], ["H", "2i", 0.1209, 0.941, 0.378], ["H", "2i", 0.108, 0.2774, 0.7376], ["H", "2i", 0.2126, 0.5471, 0.1701], ["H", "2i", 0.2778, 0.5972, 0.412], ["H", "2i", 0.4373, 0.7809, 0.2882], ["S", "2i", 0.3609, 0.7481, 0.7809], ["O", "2i", 0.1611, 0.7288, 0.8924], ["O", "2i", 0.3045, 0.529, 0.6491], ["O", "2i", 0.34, 0.9552, 0.668], ["O", "2i", 0.3708, 0.2333, 0.0844]], "relaxed_in": "r²SCAN+U+rVV10 (U = 2.3 eV on Co)", "starting_structure": "a calculated one from the Materials Cloud three-dimensional crystals database, as copied in the data set Massive Atomic Diversity"}, "values": {"is_altermagnet": false, "largest_spin_moment_within_a_sphere_μB": 2.64}, "ground_state": {"method": "r²SCAN+U+rVV10", "program": "dft", "energy_above_hull_meV_per_atom": 87, "magnetic_order": "antiferromagnetic"}, "notes_on_the_results": {"notes": ["It isn't an altermagnet, since a translation takes one spin's atoms to the other's, which makes the two spins' bands the same at every k-point. None of the orders that were searched is one."]}}